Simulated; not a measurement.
{"formula": "Li2MgBr4", "space_group": "Cmmm", "property": "point defect", "of": {"defect": "Eu on Li's site"}, "method": {"name": "DD-RSH-CAM supercell at one k-point, with the atoms held where r²SCAN left them after a search in PBEsol, and corrected for its size", "program": "VASP 6.6.1, with our DFT code for the band gap and the permittivities, and pydefect 0.10.1 for the correction", "known_error": "Levels of a 4f shell weren't checked against measurement, but in r²SCAN Eu's lay 1.1 and 2.9 eV nearer the valence band, in two crystals, than an empirical model of spectra puts them."}, "notes": ["Charges from +2 to −4 were calculated, in a supercell of 56 atoms whose images lie 11.0 Å apart. There, at one mean-value k-point, away from Γ, VASP relaxed 27 defect structures with PBEsol, and then, with r²SCAN, the best at each charge that the defect held. A relaxation stops, often at its first step in the second functional, once it is predicted to gain under 4 meV more in the first or 8 meV in the second, and that gain is counted. One that runs out of steps may have up to 50 meV left. The size correction (after Kumagai and Oba) uses a static permittivity of 9.3 to 10.4 by axis.", "Each charge's spin was set by Hund's rule.", "The remaining notes are on the crystal's structure and ground state.", "The gap of a halide in r²SCAN is typically 25 to 35% too narrow, by our tests."], "caution": "Some of these results are doubtful; see the notes after them.", "structure": {"cell": {"a": 7.791, "b": 11.025, "c": 3.864}, "sites": [["Li", "4e", 0.25, 0.25, 0], ["Mg", "2c", 0.5, 0, 0.5], ["Br", "4g", 0.2615, 0, 0], ["Br", "4j", 0, 0.2579, 0.5]], "relaxed_in": "r²SCAN", "starting_structure": "a calculated one from the Materials Project"}, "values": {"stable_charges": null, "transition_levels": null}, "ground_state": {"method": "r²SCAN", "program": "our DFT code", "energy_above_hull_meV_per_atom": 2, "magnetic_order": "none"}, "notes_on_the_results": {"notes": ["VASP then ran DD-RSH-CAM on seven of the defect's structures and on the perfect cell, with the atoms held. Those are the states that were stable in r²SCAN or might become so, with any other spin that lay lowest in PBEsol but that neither of the two could hold, and the hybrid hasn't tested any other charge. The valence-band top is the perfect cell's highest level, moved by r²SCAN's step from its k-point to the true top, and the gap of 7.5 eV is DD-RSH-CAM's by our DFT code. DD-RSH-CAM's share of exact exchange falls from 100% at short range to 32% at long range, which is the inverse of the crystal's electronic permittivity, and is half way between at 0.4 Å.", "Its levels in DD-RSH-CAM aren't settled, since not every run finished soundly.", "Counting from the valence-band top, the study from r²SCAN's energies, in HSE06's gap of 5.8 eV, has (+2/+1) at 1.18 eV; (+1/0) at 5.28 eV; (0/−1) at 5.43 eV. That puts (+2/+1) 4.63 eV, (+1/0) 0.53 eV and (0/−1) 0.38 eV below HSE06's conduction-band bottom.", "These further numbers aren't settled. By DD-RSH-CAM's own states, at +1, 0, −1, −2, −3 and −4, (+1/−1) lies 1.11 eV below the conduction-band bottom, (−1/−2) lies 0.60 eV below the conduction-band bottom and (−2/−3) lies 0.34 eV below the conduction-band bottom.", "The remaining notes are on the crystal's structure and ground state.", "Learned potentials relaxed some other structures of this formula and put them higher, and DFT didn't calculate them, so one may still be lower."]}, "run_times": {"this_property": ["Our DFT code, r²SCAN DFPT permittivity and Born charges with their ground state (7 atoms, 54 k-points, further k-points of its own for the field's response): 16 s on 4 vCPUs (AMD EPYC).", "Our DFT code, RPA@r²SCAN dielectric matrix at one q-point with its ground state (7 atoms, 2 k-points, 692 empty bands, 150 eV screening cutoff): 10 s on 16 vCPUs (Intel Xeon).", "Our DFT code, DD-RSH-CAM single point (7 atoms, 45 k-points): 27 s on 16 vCPUs (Intel Xeon).", "Our DFT code, DD-RSH-CAM's screened stand-in single point with band energies (7 atoms, 45 k-points, bands at 1 k-point): 19 s on 16 vCPUs (Intel Xeon).", "Our DFT code, r²SCAN single point (7 atoms, 54 k-points): 5 s on 4 vCPUs (Intel Xeon).", "Our DFT code, HSE06 single point with band energies (7 atoms, 45 k-points, bands at 1 k-point): 10 s on 16 vCPUs (Intel Xeon).", "Our DFT code, r²SCAN single point with band energies (7 atoms, 128 k-points, bands at 4 k-points): 6 s on 4 vCPUs (Intel Xeon).", "Our DFT code, r²SCAN DFPT Γ-point phonons, permittivity and Born charges with their ground state (7 atoms, 54 k-points, further k-points of its own for the field's response): 15 s on 16 vCPUs (AMD EPYC).", "pydefect, finite-size charge corrections, 33 runs: 2 to 3 s each on 4 vCPUs (AMD EPYC), summing to 82 s.", "Its runs, timed or not, include those on the perfect crystal, and the semilocal search for the defect's structures."]}}